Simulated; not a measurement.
{"formula": "Ca2LaCu2GaO7", "space_group": "Ima2", "property": "refractive index and optical absorption", "method": {"name": "r²SCAN by independent particles, moved to HSE06's gap, without excitons, local fields, phonons or spin–orbit coupling", "program": "dft", "known_error": "We have no test on magnets, and in our tests on 54 other crystals with direct gaps over 1.2 eV, it missed the refractive index measured below the gap by 3% on average."}, "notes": ["The onsets share the error of HSE06's gap. In our tests on nine magnetic oxides of copper, HSE06's gap was always wider than the measured one, by 1.4 eV on average.", "Coordinates of k are in the reciprocal axes of the conventional cell.", "The remaining notes are on the crystal's structure and ground state.", "r²SCAN can choose the wrong magnetic order, or give one to a crystal that really has none."], "caution": "Some of these results are doubtful; see the notes after them.", "values": {"refractive_index_at_long_wavelengths": 2.16, "electronic_permittivity": 4.65, "refractive_index_at_589_nm": 2.3, "refractive_index_at_589_nm_by_polarisation": {"along a": 2.0, "along b": 2.46, "along c": 2.43}, "birefringence_at_long_wavelengths": 0.328, "birefringence_at_589_nm": 0.461, "abbe_number": 8.2, "onset_of_direct_absorption_at_1_per_μm_eV": 3.02, "onset_above_band_gap_eV": 0.3, "onset_of_direct_absorption_at_10_per_μm_eV": 3.35, "direct_absorption_at_589_nm_per_μm": 0, "efficiency_of_an_ideal_solar_cell_0.5_μm_thick_by_direct_absorption_percent": 3.8}, "structure": {"cell": {"a": 22.078, "b": 5.557, "c": 5.405}, "sites": [["Ca", "8c", 0.1546, 0.0381, 0], ["La", "4a", 0, 0, 0.0222], ["Cu", "8c", 0.0818, 0.5033, 0.0212], ["Ga", "4b", 0.25, 0.5717, 0.9815], ["O", "4b", 0.25, 0.6182, 0.6313], ["O", "8c", 0.0709, 0.2438, 0.2679], ["O", "8c", 0.0758, 0.7444, 0.2776], ["O", "8c", 0.1793, 0.0685, 0.5723]], "relaxed_in": "r²SCAN", "starting_structure": "a calculated one from the Alexandria database"}, "ground_state": {"method": "r²SCAN", "program": "dft", "energy_above_hull_meV_per_atom": 47, "magnetic_order": "antiferromagnetic"}, "notes_on_the_results": {"notes": ["Every transition is moved up by 2.18 eV, which makes the least direct gap 3.01 eV, as in HSE06. The band gap in HSE06 is 2.72 eV, and without phonons nothing is absorbed between the two.", "The transition across r²SCAN's least direct gap, at the zone-boundary point k = (0, 0.5, 0.5), is weak: its Kane energy 2|p|²/m is 0.07 eV, as a mean over polarisations (0.21 along a, 0.00 along b and 0.00 along c). No transition at that point up to 3.0 eV higher has a mean Kane energy of 1 eV.", "The polarisations' onsets lie close together: their spread, from where one reaches 1 per μm to where all do, is 0.04 eV.", "Up to 10 eV, the mean ε₂, smoothed by 0.1 eV, has peaks of 9.3 at 3.6 eV and 2.0 at 5.8 eV.", "Sunlight (AM1.5G) offers 3.8 mA/cm² above the band gap of 2.72 eV, of which a film 500 nm thick on a mirror, with no reflection at its front, absorbs 1.7 by direct transitions. With only the radiative loss of a perfect absorber with that gap, a film's efficiency would be 3.8%. That is as uncertain as the absorption near the edge.", "The shift exceeds the gap that it corrects, so the strength of the absorption near the edge is uncertain. Where that absorption is strong, the index is uncertain too, even at long wavelengths. In a magnet one shift for all transitions is crude, and those within an ion's own shell, which colour many such crystals, are missing. r²SCAN misplaces the f levels of La, so the transitions from or to them are unreliable.", "The remaining notes are on the crystal's structure and ground state.", "Another structure of this formula, one from the Materials Project in space group P1, lies 8 meV per atom below the crystal.", "Without a U, the gap in r²SCAN of a compound with moments on an open d shell can be several times too narrow."]}, "run_times": {"this_property": ["HSE06 single point with band energies (26 atoms, 25 k-points, bands at 5 k-points, spin-polarised): 4.0 min on 16 vCPUs (Intel Xeon).", "r²SCAN single point with independent-particle optics (26 atoms, 147 k-points, 242 bands, k·p interpolation between the k-points, spin-polarised): 6.3 min on 16 vCPUs (Intel Xeon).", "r²SCAN single point with independent-particle optics (26 atoms, 147 k-points, 1 k-point for the optics, 77 empty bands, spin-polarised): 3.6 min on 16 vCPUs (Intel Xeon).", "Together these used 3.7 vCPU-hours."]}}